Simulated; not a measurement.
{"formula": "La5Y3", "space_group": "Pmmm", "property": "relaxed structure and formation energy", "method": {"name": "r²SCAN", "program": "dft", "known_error": "On alloys and other crystals with few anions or none in our tests, it missed measured formation enthalpies by 0.05 eV per atom and volumes by 1.5% on average. Its competing phases and elements may have used any of our builds. Put on one zero, their energies agreed within 0.13 meV per atom in nine of ten, but about one magnetic run in fifty ended in another state."}, "notes": ["A learned potential took the relaxation's first steps, and DFT finished it. No distortion of lower symmetry was looked for, except any that an order of spins or orbitals brings, so the crystal may be unstable against one.", "The hull is built from a list of measured and predicted phases of these elements, in the same method. Most of those were relaxed by a learned potential and then loosely by DFT, which in a few left the potential's cell as it was.", "In our tests the cohesive energies of 22 transition metals missed by 0.4 eV per atom on average, and a compound carries its elements' errors in proportion.", "The states at the Fermi level are averaged over about 0.1 eV.", "A label such as La1 counts that element's sites, in the structure's order.", "The formation energy is relative to double hcp La and hcp Y (ferromagnetic in r²SCAN, unlike the real metal; the moments lower that metal by about 40 meV per Y atom)."], "caution": "Some of these results are doubtful; see the notes after them.", "structure": {"cell": {"a": 5.251, "b": 5.243, "c": 10.559}, "sites": [["La", "1a", 0, 0, 0], ["La", "1c", 0, 0, 0.5], ["La", "1f", 0.5, 0.5, 0], ["La", "2r", 0, 0.5, 0.2484], ["Y", "1h", 0.5, 0.5, 0.5], ["Y", "2s", 0.5, 0, 0.2478]], "relaxed_in": "r²SCAN", "before_relaxation": {"source": "a calculated one from the Alexandria database", "space_group": "Pmmm", "cell": {"a": 5.14, "b": 5.223, "c": 10.447}, "sites": [["La", "1a", 0, 0, 0], ["La", "1c", 0, 0, 0.5], ["La", "1f", 0.5, 0.5, 0], ["La", "2r", 0, 0.5, 0.2524], ["Y", "1h", 0.5, 0.5, 0.5], ["Y", "2s", 0.5, 0, 0.2522]]}}, "values": {"formation_energy_eV_per_atom": 0.034, "energy_above_hull_meV_per_atom": 34, "cohesive_energy_eV_per_atom": 3.97, "band_gap_eV": 0.0, "states_at_fermi_level_per_eV_per_atom": 1.28, "unenhanced_sommerfeld_coefficient_mJ_per_K2_per_mol_of_atoms": 3.01, "density_g_per_cm3": 5.49, "volume_Å3_per_atom": 36.34, "magnetic_order": "antiferromagnetic", "kind_of_order_is_decided_in_this_method": true, "net_moment_μB_per_formula_unit": 0.0, "dimensions_of_bonding": 3, "is_polar": false, "nearest_neighbours_Å": {"La–Y": 3.7, "La–La": 3.71}, "neighbours": {"La1": "4 Y at 3.71 Å and 8 La at 3.71 Å [cuboctahedron]", "La2": "8 Y (4 at 3.71 and 4 at 3.74 Å) and 4 La at 3.73 Å [cuboctahedron]", "La3": "4 Y at 3.70 Å and 8 La at 3.71 Å [cuboctahedron]", "La4": "6 La (4 at 3.71 and 2 at 3.73 Å) and 6 Y (4 at 3.71 and 2 at 3.73 Å) [cuboctahedron]", "Y1": "8 La (4 at 3.71 and 4 at 3.73 Å) and 4 Y at 3.74 Å [cuboctahedron]", "Y2": "10 La (2 at 3.70, 6 at 3.71 and 2 at 3.74 Å) and 2 Y at 3.74 Å [cuboctahedron]"}, "lowest_mixture_of_other_formulas": [{"formula": "La", "share_of_atoms": 0.625}, {"formula": "Y", "share_of_atoms": 0.375}], "energy_above_that_mixture_meV_per_atom": 34}, "notes_on_the_results": {"notes": ["Another structure of this formula, one from Alexandria in space group Cmmm, lies 6 meV per atom above the crystal.", "Only some starts reach its moments, and DFT often gives such a metal moments that the real one lacks, so this one's may not be real."]}, "run_times": {"relaxation_and_ground_state": ["The learned potential PET-MAD, first guess at the structure, which DFT may not use (8 atoms): 13 s on 4 vCPUs (AMD EPYC).", "r²SCAN single point, 19 runs (8 atoms): from 11 s (144 k-points, light settings) to 1.9 min (144 k-points, spin-polarised, light settings) on 4 vCPUs, summing to 10 min.", "r²SCAN single point, 13 runs (16 atoms, spin-polarised, light settings): from 12 s (72 k-points) to 88 s (75 k-points) on 16 vCPUs, summing to 8.5 min.", "r²SCAN relaxation, 6 runs: from 8 s (8 atoms, 144 k-points, 6 steps) to 59 s (16 atoms, 64 k-points, spin-polarised, 6 steps) on 16 vCPUs (AMD EPYC), summing to 3.3 min.", "r²SCAN single point with band energies (16 atoms, 160 k-points, bands at 118 k-points, spin-polarised): 64 s on 16 vCPUs (AMD EPYC).", "Together these used 4.1 vCPU-hours."]}}